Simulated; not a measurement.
{"formula": "MgCoRu2C", "space_group": "P4/mmm", "property": "Mössbauer parameters", "of": {"nucleus": "99Ru"}, "method": {"name": "r²SCAN", "program": "dft", "known_error": "In our tests its isomer shifts missed 11 measured ones by 0.06 mm/s on average, of a range of 1.9."}, "notes": ["The parameters are for atoms at rest. Velocities are for the γ ray of 89.4 keV. The coupling is eQVzz, for the excited level's tabulated quadrupole moment Q of +231 mb (Stone, IAEA, INDC(NDS)-0833, 2021).", "The hyperfine field rests on the calculated magnetic order, leaves out its orbital and dipolar parts, which can be as large, and isn't given as a value. In our tests on two oxides, with parallel spins, it was 0.9 and 2.9 times the measured one.", "The isomer shift is against Ru metal, from the density at the nucleus by a straight line that is fitted to the measured shifts of 11 sites. Four of those are complex ions, which we calculated in salts of our own choice. We haven't compared this nucleus's calculated couplings with measured ones.", "The gradients are those of the magnetic state, whose order, uneven filling of the orbitals or slight distortion can give a site a gradient or an asymmetry that the structure's symmetry forbids.", "The remaining notes are on the crystal's structure and ground state.", "r²SCAN puts the magnetic metals Cr, Fe and Co too low in energy beside many of their compounds, so one that has been made can seem unstable, most of all where that element is among its competing phases.", "r²SCAN can give a metal moments that are too large, or that the real one lacks, and can choose the wrong order."], "values": {"sites": {"Ru": {"isomer_shift_mm_per_s": -0.36, "quadrupole_coupling_mm_per_s": 0.76, "Vzz_1e21_V_per_m2": 9.81, "asymmetry": 0.74, "Vzz_axis": "along c", "contact_hyperfine_field_T": null}}}, "structure": {"cell": {"a": 4.042, "c": 3.793}, "sites": [["Mg", "1a", 0, 0, 0], ["Co", "1c", 0.5, 0.5, 0], ["Ru", "2e", 0, 0.5, 0.5], ["C", "1d", 0.5, 0.5, 0.5]], "relaxed_in": "r²SCAN", "starting_structure": "a calculated one from the Alexandria database"}, "ground_state": {"method": "r²SCAN", "program": "dft", "energy_above_hull_meV_per_atom": 92, "magnetic_order": "antiferromagnetic"}, "notes_on_the_results": {"notes": ["At Ru the calculation gives a contact hyperfine field of zero.", "By Löwdin's projections, Ru's d orbitals hold 7.47 electrons, and dxy + dx²−y² − (dxz + dyz)/2 − dz² is −0.28, with z along the axis of Vzz. These counts move charge from anions to cations, so they compare only between sites with like neighbours, and to about 0.03 electron. A positive imbalance makes Vzz more positive, but uneven p orbitals, which aren't counted, often outweigh it."]}, "run_times": {"this_property": ["r²SCAN single point with electric field gradients, 2 runs (10 atoms, spin-polarised): 41 s (2,940 k-points) and 61 s (1,536 k-points) on 16 vCPUs (AMD EPYC).", "r²SCAN single point (10 atoms, 648 k-points, spin-polarised): 2.1 min on 4 vCPUs (Intel Xeon).", "Together these used 35 vCPU-minutes."]}}